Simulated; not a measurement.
{"formula": "RbNaPa2S5", "space_group": "I4/mcm", "property": "band gap", "method": {"name": "HSE06, without phonons or spin–orbit coupling", "program": "dft", "known_error": "We have no test on such magnets, and in our tests on four magnetic dioxides of actinides HSE06 missed the measured gap by 0.3 eV on average."}, "notes": ["HSE06 with spin–orbit coupling isn't set up here for magnets.", "Spin–orbit coupling, which is left out, splits a partly filled f shell, and may change this gap markedly.", "Coordinates of k are in the reciprocal axes of the conventional cell.", "The remaining notes are on the crystal's structure and ground state.", "Few compounds of Pa have been made, so a missing competing phase is likelier than usual.", "A partly filled 5f shell has several states in r²SCAN, and a calculation can end in one that is up to 0.1 eV per atom above the lowest, with another gap and another ranking of the magnetic orders.", "r²SCAN puts the filled 5f levels of protactinium too high and the empty ones too low, which can close a gap, and then makes its magnetic order unreliable.", "r²SCAN+rVV10 can give a metal moments that are too large, or that the real one lacks, and can choose the wrong order."], "caution": "Some of these results are doubtful; see the notes after them.", "structure": {"cell": {"a": 7.618, "c": 15.13}, "sites": [["Rb", "4a", 0, 0, 0.25], ["Na", "4b", 0, 0.5, 0.25], ["Pa", "8h", 0.1596, 0.6596, 0], ["S", "4c", 0, 0, 0], ["S", "16l", 0.1488, 0.6488, 0.3857]], "relaxed_in": "r²SCAN+rVV10", "starting_structure": "a calculated one from the Alexandria database"}, "values": {"band_gap_eV": 0.78, "gap_type": "direct", "valence_top_at": "zone-boundary point k = (0, 0, 1)", "conduction_bottom_at": "zone-boundary point k = (0, 0, 1)", "least_direct_gap_eV": 0.78, "band_gap_with_spin_orbit_eV": null, "sizes_of_the_largest_moments_within_atomic_spheres_μB": {"Pa": 0.85}}, "ground_state": {"method": "r²SCAN+rVV10", "program": "dft", "energy_above_hull_meV_per_atom": 39, "band_gap_eV": 0.0, "band_gap_with_spin_orbit_eV": 0.0, "magnetic_order": "ferromagnetic", "kind_of_order_is_decided_in_this_method": false}, "notes_on_the_results": {"notes": ["Both edges belong to the majority spin.", "The valence bands are as high at Γ, to within 0.01 eV.", "HSE06's state is the lower of two that were found with the d or f orbitals filled differently, by 3 meV per atom.", "The structure was relaxed as a metal's, since r²SCAN+rVV10 leaves it no gap.", "The remaining notes are on the crystal's structure and ground state.", "The ground state's moments on protactinium are the spins alone, without the orbital moments that spin–orbit coupling brings. The real moments on protactinium, and their order, may be quite different, or they may vanish.", "The magnetic order is undecided, since the lowest states are too close to rank with confidence.", "The ground state's bands, in r²SCAN+rVV10, touch or overlap only slightly, and that functional can close a real gap.", "Spin–orbit coupling takes the ground state's density of states at the Fermi level from 0.19 to 0.50 per eV per atom. So large a change may come from a sharp peak, and is then unreliable."]}, "run_times": {"this_property": ["HSE06 single point with band energies (18 atoms, 32 k-points, bands at 4 k-points, spin-polarised): 8.6 min on 16 vCPUs (Intel Xeon).", "HSE06 single point with band energies, 2 runs (18 atoms, 32 k-points, spin-polarised): 4.7 min (bands at 4 k-points) and 7.6 min (bands at 8 k-points) on 32 vCPUs (Intel Xeon).", "PBEsol+U single point, 2 runs (18 atoms, 9 k-points, spin-polarised): 24 to 36 s each on 4 vCPUs (Intel Xeon).", "PBEsol+U search for the lowest filling of the orbitals (18 atoms, 9 k-points, spin-polarised, light settings): 1.9 min on 4 vCPUs (Intel Xeon).", "Together these used 9.0 vCPU-hours."]}}